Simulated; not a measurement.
{"formula": "La6ScIn2", "space_group": "C2/m", "property": "relaxed structure and formation energy", "method": {"name": "r²SCAN", "program": "dft", "known_error": "On alloys and other crystals with few anions or none in our tests, it missed measured formation enthalpies by 0.05 eV per atom and volumes by 1.5% on average. Its competing phases and elements may have used any of our builds. Put on one zero, their energies agreed within 0.13 meV per atom in nine of ten, but about one magnetic run in fifty ended in another state."}, "notes": ["DFT took every step of the relaxation. No distortion of lower symmetry was looked for, except any that an order of spins or orbitals brings, so the crystal may be unstable against one.", "The hull is built from a list of measured and predicted phases of these elements, in the same method. Most of those were relaxed by a learned potential and then loosely by DFT, which in a few left the potential's cell as it was.", "In our tests the cohesive energies of 22 transition metals missed by 0.4 eV per atom on average, and a compound carries its elements' errors in proportion.", "The states at the Fermi level are averaged over about 0.1 eV.", "A label such as La1 counts that element's sites, in the structure's order.", "The formation energy is relative to double hcp La, hcp Sc (ferromagnetic in r²SCAN, unlike the real metal; the moments lower that metal by about 40 meV per Sc atom) and tetragonal In.", "Our list of phases has no other structure of this formula, so none was compared.", "r²SCAN can give a metal moments that are too large, or that the real one lacks, and can choose the wrong order."], "caution": "Some of these results are doubtful; see the notes after them.", "structure": {"cell": {"a": 17.69, "b": 3.792, "c": 9.027, "beta": 101.47}, "sites": [["La", "4i", 0.0903, 0, 0.6058], ["La", "4i", 0.2112, 0, 0.3151], ["La", "4i", 0.3402, 0, 0.0413], ["Sc", "2a", 0, 0, 0], ["In", "4i", 0.4553, 0, 0.7331]], "relaxed_in": "r²SCAN", "before_relaxation": {"source": "a calculated one from the Alexandria database", "space_group": "C2/m", "cell": {"a": 17.608, "b": 3.744, "c": 8.971, "beta": 100.64}, "sites": [["La", "4i", 0.0888, 0, 0.6057], ["La", "4i", 0.2162, 0, 0.3143], ["La", "4i", 0.3398, 0, 0.04], ["Sc", "2a", 0, 0, 0], ["In", "4i", 0.4508, 0, 0.7315]]}}, "values": {"formation_energy_eV_per_atom": -0.285, "energy_above_hull_meV_per_atom": 63, "cohesive_energy_eV_per_atom": 3.89, "band_gap_eV": 0.0, "states_at_fermi_level_per_eV_per_atom": 0.81, "unenhanced_sommerfeld_coefficient_mJ_per_K2_per_mol_of_atoms": 1.91, "density_g_per_cm3": 6.2, "volume_Å3_per_atom": 32.97, "magnetic_order": "antiferromagnetic", "kind_of_order_is_decided_in_this_method": false, "net_moment_μB_per_formula_unit": 0.0, "dimensions_of_bonding": 3, "is_polar": false, "nearest_neighbours_Å": {"Sc–In": 3.04, "La–La": 3.38, "La–In": 3.42, "La–Sc": 3.49}, "neighbours": {"La1": "8 La at 3.38 to 3.93 Å and 4 In (2 at 3.42 and 2 at 3.55 Å)", "La2": "2 In at 3.46 Å and 10 La at 3.68 to 3.93 Å", "La3": "2 Sc at 3.49 Å, 9 La at 3.66 to 3.79 Å and 2 In at 3.76 and 3.78 Å", "Sc": "4 In at 3.04 Å and 4 La at 3.49 Å", "In": "2 Sc at 3.04 Å (77° apart), 8 La at 3.42 to 3.78 Å and 2 In at 3.79 Å [distorted anticuboctahedron]"}, "shortest_distances_of_other_pairs_Å": {"Sc–Sc": 3.79}, "lowest_mixture_of_other_formulas": [{"formula": "La3In", "space_group": "P6_3/mmc", "share_of_atoms": 0.889, "formation_energy_eV_per_atom": -0.392, "structure_is_by_analogy": true}, {"formula": "Sc", "share_of_atoms": 0.111}], "energy_above_that_mixture_meV_per_atom": 63}, "notes_on_the_results": {"notes": ["Started from a learned potential's guess instead, DFT relaxes the crystal into another form, which isn't clearly lower.", "The La₃In in the mixture lies 6 meV per atom below a measured form, which is in space group Pm-3m (COD 1538828).", "The magnetic order is undecided, since the lowest states are too close to rank with confidence.", "In its magnetic order, a distortion shifts atoms by up to 0.02 Å, which is averaged out in the structure that is given."]}, "run_times": {"relaxation_and_ground_state": ["The learned potential PET-MAD, first guess at the structure, which DFT may not use (9 atoms): 19 s on 4 vCPUs (Intel Xeon).", "r²SCAN single point, 5 runs (9 atoms): from 34 s (120 k-points, light settings) to 60 s (36 k-points, spin-polarised) on 4 vCPUs (Intel Xeon), summing to 3.8 min.", "r²SCAN single point, 41 runs: from 18 s (9 atoms, 135 k-points, spin-polarised, light settings) to 4.7 min (18 atoms, 200 k-points, spin-polarised) on 16 vCPUs, summing to 47 min.", "r²SCAN relaxation, 6 runs: from 15 s (9 atoms, 144 k-points, 3 steps) to 9.6 min (9 atoms, 144 k-points, spin-polarised, 20 steps) on 16 vCPUs (Intel Xeon), summing to 19 min.", "r²SCAN single point with band energies (18 atoms, 200 k-points, bands at 245 k-points, spin-polarised): 10 min on 16 vCPUs (Intel Xeon).", "Together these used 21 vCPU-hours."]}}